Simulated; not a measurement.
{"formula": "Ca3La3Au4", "space_group": "Amm2", "property": "electric field gradients and quadrupole couplings", "method": {"name": "r²SCAN", "program": "dft", "known_error": "These runs use's own PAW data, which differ from the ground state's."}, "notes": ["The gradients are for atoms at rest. Vzz is the tensor's principal value of largest size. A coupling is the size of eQVzz/h, for the isotope's tabulated quadrupole moment Q (Stone, IAEA, INDC(NDS)-0833, 2021). A site's number counts its element's sites in the structure's order.", "Spin–orbit coupling is left out, which can move the gradients at and beside Au. In our tests it moved some heavy elements' by next to nothing, and Bi's in Bi₂Se₃ by over half."], "caution": "Some of these results are doubtful; see the notes after them.", "structure": {"cell": {"a": 4.092, "b": 11.815, "c": 11.84}, "sites": [["Ca", "2a", 0, 0, 0], ["Ca", "4e", 0.5, 0.2456, 0.0862], ["La", "2a", 0, 0, 0.6866], ["La", "4d", 0, 0.1572, 0.3378], ["Au", "2b", 0.5, 0, 0.2027], ["Au", "2b", 0.5, 0, 0.48], ["Au", "4e", 0.5, 0.1387, 0.8383]], "relaxed_in": "r²SCAN", "starting_structure": "a calculated one from the Alexandria database"}, "values": {"sites": {"Ca1": {"Vzz_1e21_V_per_m2": -0.64, "asymmetry": 0.98, "isotope": "43Ca", "quadrupole_coupling_size_MHz": 0.635, "highest_NQR_line_MHz": 0.122}, "Ca2": {"Vzz_1e21_V_per_m2": 2.17, "asymmetry": 0.17, "isotope": "43Ca", "quadrupole_coupling_size_MHz": 2.14, "highest_NQR_line_MHz": 0.457}, "La1": {"Vzz_1e21_V_per_m2": 4.82, "asymmetry": 0.45, "isotope": "139La", "quadrupole_coupling_size_MHz": 24.0, "highest_NQR_line_MHz": 5.03}, "La2": {"Vzz_1e21_V_per_m2": 4.86, "asymmetry": 0.82, "isotope": "139La", "quadrupole_coupling_size_MHz": 24.2, "highest_NQR_line_MHz": 4.81}, "Au1": {"Vzz_1e21_V_per_m2": 8.58, "asymmetry": 0.82, "Vzz_axis": "along a", "isotope": "197Au", "quadrupole_coupling_size_MHz": 113, "highest_NQR_line_MHz": 62.8}, "Au2": {"Vzz_1e21_V_per_m2": 10.7, "asymmetry": 0.28, "Vzz_axis": "along a", "isotope": "197Au", "quadrupole_coupling_size_MHz": 141, "highest_NQR_line_MHz": 71.5}, "Au3": {"Vzz_1e21_V_per_m2": -13.1, "asymmetry": 0.68, "Vzz_axis": "at 53° to its shortest bond (to La)", "isotope": "197Au", "quadrupole_coupling_size_MHz": 173, "highest_NQR_line_MHz": 93.1}}}, "ground_state": {"method": "r²SCAN", "program": "dft", "energy_above_hull_meV_per_atom": 12, "magnetic_order": "none"}, "notes_on_the_results": {"notes": ["By Löwdin's projections in the DFT code, Au1's d orbitals hold 9.62 electrons, and dxy + dx²−y² − (dxz + dyz)/2 − dz² is 0.00, with z along the axis of Vzz; Au2's d orbitals hold 9.59 electrons, and dxy + dx²−y² − (dxz + dyz)/2 − dz² is 0.00, with z along the axis of Vzz; Au3's d orbitals hold 9.62 electrons, and dxy + dx²−y² − (dxz + dyz)/2 − dz² is −0.02, with z along the axis of Vzz. These counts move charge from anions to cations, so they compare only between sites with like neighbours, and to about 0.03 electron. A positive imbalance makes Vzz more positive, but uneven p orbitals, which aren't counted, often outweigh it.", "The gradient at Au1, Au2 and Au3 is less sure than the known error says. Those of linear gold(I) were 11 to 38% too small, and those of square-planar gold(III) up to 1.9 mm/s off, most of all where the measured one is near zero.", "At Ca1, Ca2, La1 and La2, a coarser mesh of k-points may change the gradient by up to a quarter, or by 0.04 × 10²¹ V/m² where it is small.", "Where the asymmetry is near 1, Vzz's sign and axis say little."]}, "run_times": {"this_property": ["r²SCAN single point with electric field gradients (10 atoms, 1,400 k-points): 2.0 min on 16 vCPUs (Intel Xeon).", "r²SCAN single point with electric field gradients on a coarser k-mesh as a check (10 atoms, 640 k-points): 3.7 min on 4 vCPUs (Intel Xeon).", "r²SCAN single point (10 atoms, 288 k-points): 80 s on 4 vCPUs (AMD EPYC).", "Together these used 53 vCPU-minutes."]}}